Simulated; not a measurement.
{"formula": "Sr2Ag3InSb4", "space_group": "P-4m2", "property": "Bader charges", "method": {"name": "r²SCAN+rVV10, with Bader's analysis of the density", "program": "our DFT code", "known_error": "In our tests on over 100 crystals, our DFT code's and VASP's mean charges of an element differed by 0.01 e in the median, and by about 0.3 e at most, in perchlorates, where our DFT code's match a calculation with all the electrons."}, "notes": ["Sites are numbered by element in the order of the structure's list, and are given only where an element's atoms differ by 0.05 e or more.", "A Bader charge is not an oxidation state: in a salt it's usually smaller, and in an alloy it also counts how the atoms share the space.", "Our own script averages the atoms' charges, and gives any maximum of the density on a bond between two like atoms of a non-metal or metalloid to those atoms.", "Electrons between the atoms, as in an electride, count as an atom's unless the density has a maximum there.", "The values leave out spin–orbit coupling."], "structure": {"cell": {"a": 4.897, "c": 11.38}, "sites": [["Sr", "2g", 0, 0.5, 0.2676], ["Ag", "1a", 0, 0, 0], ["Ag", "2g", 0, 0.5, 0.6264], ["In", "1b", 0.5, 0.5, 0], ["Sb", "1c", 0.5, 0.5, 0.5], ["Sb", "1d", 0, 0, 0.5], ["Sb", "2g", 0, 0.5, 0.8621]], "relaxed_in": "r²SCAN+rVV10", "starting_structure": "a calculated one from the Alexandria database"}, "values": {"mean_charges_e": {"Sr": 1.47, "Ag": -0.27, "In": 0.26, "Sb": -0.59}, "charges_of_unlike_sites_e": {"Ag1": -0.18, "Ag2": -0.32, "Sb1": -0.45, "Sb2": -0.45, "Sb3": -0.74}, "mean_basin_volumes_Å3": {"Sr": 21.9, "Ag": 23.5, "In": 25.8, "Sb": 33.2}}, "ground_state": {"method": "r²SCAN+rVV10", "program": "our DFT code", "energy_above_hull_meV_per_atom": 118, "magnetic_order": "none"}, "run_times": {"this_property": ["Our DFT code, r²SCAN+rVV10 single point with Bader charges (10 atoms, 294 k-points): 65 s on 4 vCPUs (Intel Xeon)."]}}